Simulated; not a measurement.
{"formula": "MgZr2Ni", "space_group": "P4mm", "property": "orbital make-up of the electronic states", "method": {"name": "r²SCAN, with Löwdin's projections of the states", "program": "our DFT code", "known_error": "In our tests on 61 crystals, our DFT code and VASP agreed within 0.05 eV on a centre and 1 point on a share nine times in ten, but another choice of orbitals often changes a share by 10 to 60% of itself, and typically moves a centre by 0.1 eV, or by 0.3 for an early metal's d and 0.7 for a metal's p."}, "notes": ["Our DFT code projects the states on free atoms' orbitals, made orthogonal by Löwdin's method, and our own script averages over energy, so counts and shares are approximate.", "A shell's centre is the mean energy of the middle 80% of its filled states, over all its element's atoms, and its marks are the means around their 10% and 90% points. Its count includes its share of the bonds, so a formally empty shell has one too.", "Energies are from the Fermi level, and states are counted down to −12 eV, or −17 for Zr 4d. A shell may have gaps between its marks, so its centre is a mean and needn't be a level. Weight in a distant band can pull a mark far out, and the centre too.", "Densities of states are of both spins, and are converged to about 5%, except beside narrow peaks and in dips. Those at the Fermi level are averaged over about 0.1 eV, so beside a steep edge they take in its tail.", "The rest of the states lies in shells that aren't named, such as most elements' outer s, or in no orbital, as between the atoms. Most metals' empty p shells aren't projected on, so their neighbours' counts and shares take in part of that weight."], "values": {"filled_shells": {"Zr 4d": {"electrons_per_atom": 3.2, "centre_eV": -1.62, "lower_mark_eV": -3.2, "upper_mark_eV": -0.4}, "Ni 3d": {"electrons_per_atom": 8.9, "centre_eV": -2.05, "lower_mark_eV": -2.9, "upper_mark_eV": -1.1}}, "states_at_the_fermi_level_per_eV_per_atom": 0.68, "mean_states_per_eV_per_atom_in_ranges_from_the_fermi_level": {"−1.5 to 0 eV": 0.98, "−0.3 to 0 eV": 0.64, "0 to 0.3 eV": 0.66, "0 to 1.5 eV": 0.84}, "shares_at_the_fermi_level_percent": {"Zr 4d": 54, "Ni 3d": 17, "the rest": 30}, "states_at_the_fermi_level_per_eV_per_atom_of_its_element": {"Zr 4d": 0.73, "Ni 3d": 0.45}}, "structure": {"cell": {"a": 3.2, "c": 7.51}, "sites": [["Mg", "1a", 0, 0, 0], ["Zr", "1a", 0, 0, 0.4045], ["Zr", "1b", 0.5, 0.5, 0.6918], ["Ni", "1b", 0.5, 0.5, 0.2114]], "relaxed_in": "r²SCAN", "starting_structure": "a calculated one from the Alexandria database"}, "ground_state": {"method": "r²SCAN", "program": "our DFT code", "energy_above_hull_meV_per_atom": 100, "magnetic_order": "none"}, "notes_on_the_results": {"notes": ["Within 1.5 eV of the Fermi level the density of states, per eV and atom and averaged over about 0.1 eV, is highest (1.67) at −1.15 eV. It stays above half of that from −1.38 to −0.43 eV. Within 1.5 eV of the Fermi level it is lowest (0.44) at +0.50 eV."]}, "run_times": {"this_property": ["Our DFT code, r²SCAN single point with density of states (4 atoms, 605 k-points, 3,969-point k-mesh for the density of states): 27 s on 4 vCPUs (AMD EPYC)."]}}